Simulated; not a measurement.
{"formula": "Sc4NCl6", "space_group": "Pbam", "property": "band gap", "method": {"name": "HSE06, without phonons or spin–orbit coupling", "program": "dft", "known_error": "In our tests HSE06 closed several narrow gaps, of up to 0.3 eV, and an optical one of 0.75 eV. A zero can also be false where the real crystal has a lower symmetry."}, "notes": ["The calculation keeps the crystal's symmetry, so it could miss a gap that needs orbitals or charges to order, or atoms to pair."], "structure": {"cell": {"a": 11.726, "b": 11.917, "c": 3.495}, "sites": [["Sc", "4g", 0.1279, 0.1362, 0], ["Sc", "4h", 0.0934, 0.9151, 0.5], ["N", "2a", 0, 0, 0], ["Cl", "4g", 0.2155, 0.8053, 0], ["Cl", "4h", 0.033, 0.2595, 0.5], ["Cl", "4h", 0.2398, 0.5532, 0.5]], "relaxed_in": "r²SCAN", "starting_structure": "a calculated one from the Materials Project"}, "values": {"band_gap_eV": 0.0}, "ground_state": {"method": "r²SCAN", "program": "dft", "energy_above_hull_meV_per_atom": 0, "band_gap_eV": 0.0, "magnetic_order": "none"}, "run_times": {"this_property": ["HSE06 single point with band energies (22 atoms, 32 k-points, bands at 7 k-points): 4.7 min on 32 vCPUs (AMD EPYC)."]}}